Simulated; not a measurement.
{"subject": "Diffusion of one Rh adatom on W(110), with half a layer of O in threefold hollows (2×1)", "series": ["Adatoms on W(110), with half a layer of O in threefold hollows (2×1), in which the adatom changes"], "substrate": "The cell has W₆₄O₈ and one adatom, in 10.95 × 10.95 Å at 109°, and is 23.4 Å high. The slab was cut from the bulk crystal, with 4 atomic layers. The lowest 2 are held at the bulk's places. Its lattice constants are r²SCAN+rVV10's. The clean slab was relaxed in each semilocal method, also from one random shake, which found nothing lower by over 0.02 eV.", "method": {"r²SCAN+rVV10": "Plane-wave PAW in the DFT code, with a cutoff of 570 eV (the middle of a smooth one), 3 × 3 k-points centred on Γ, Gaussian smearing of 0.15 eV extrapolated to zero, and a dipole correction. Spin is collinear, with a free moment. Each site and saddle is converged to 0.03 eV/Å on DFT's own forces, and each saddle's DFT curvature along its path is negative or nearly zero, unless a doubt says otherwise. Forces had an SCF tolerance of 1e-6 eV an atom, which is looser than the default. Each energy had the default, and the program's search for lower electronic states.", "rev-vdW-DF2": "Converged in the same way in the same cell, with a cutoff of 510 eV. Its points began at r²SCAN+rVV10's, and it had no search of its own for other sites or paths.", "RPBE": "Converged in the same way in the same cell, with a cutoff of 510 eV. r²SCAN+rVV10's points didn't give its barriers, so it had a search of its own, from those paths.", "search": "The learned potential PET-MAD-S v1.6.0 and then PET-OMAD-S v1.0.0, corrected to this case's 48 r²SCAN+rVV10 points, proposed the structures. From 17 unlike places it found 7 sites and traced 29 paths between sites. Exchange with the surface's atoms isn't covered. Every energy here is DFT's, but which sites a saddle joins, and the stability of each point in other directions, rest on that corrected potential.", "left_out": "The energies have no zero-point or thermal part, and no spin–orbit coupling. The cell is neutral, and the surface has no defects but those named."}, "known_errors": ["Against 87 measured barriers on flat faces, mostly of metals, r²SCAN+rVV10's median error is 26% (0.08 eV), more often too high than too low, which misses our mark of 20%. Between cases that share an adatom or a substrate and differ by over 0.1 eV, it has the right order in 169 of 186 pairs, with a mean error of 47% of the mean difference. The measurements have errors too, and those of different laboratories sometimes differ severalfold. Only 9 of them aren't on metals (Ge(001), Si(001), TiO2(110), graphene), and there the median error is 31% (0.09 eV), or 26% in PBEsol.", "Against 26 measured adsorption energies of metal atoms, nearly all on metals, r²SCAN+rVV10's median error is 26% (0.53 eV; always guessing the measured median gives 15%), and it binds too strongly in 21. That misses our mark of 10%.", "A harder search from other starts, begun on another potential, was made for 19 random cases of this sort (4 slower ones, on the less symmetric faces above all, had not ended, and may do worse). It changed 1 of 18 barriers by over 0.03 eV (+0.12 eV), and 3 more had a value in only one of the searches. Rearranged structures are only met by chance, and it met one over 0.1 eV below the usual search's lowest in 4 of those cases. In one its lowest site was 0.1 eV (3%) lower.", "Thicker or wider slabs of this sort weren't tried with an adatom."], "meanings": "An adsorption energy is from the clean slab and the free atom, and is negative where the atom binds. A barrier for hopping is the highest saddle on the lowest route that was found from the adatom's lowest site to a copy of it, less that site's energy. A structure counts as rearranged, and not as a site, if an atom of the slab has left its place, or if the adatom lies over 2 Å below where it would touch the slab from above (by covalent radii).", "doubts": ["Some of these results are doubtful; see the notes after them."], "energies_eV": {"barrier for hopping, in the easiest direction": {"r²SCAN+rVV10": 1.024, "rev-vdW-DF2": 0.941, "RPBE": 0.903}, "barrier for hopping, in any other direction": {"r²SCAN+rVV10": 1.73, "rev-vdW-DF2": 1.589, "RPBE": 1.933}, "adsorption energy": {"r²SCAN+rVV10": -5.126, "rev-vdW-DF2": -5.441, "RPBE": -4.475}, "adsorption energy in the rearranged structure": {"r²SCAN+rVV10": -5.444}}, "agreement_between_methods": ["The barrier for hopping spans 0.121 eV among these 3 methods, or 13% of their mean size.", "The adsorption energy spans 0.966 eV among these 3 methods, or 19% of their mean size.", "They agree on the sign of each energy that more than one of them gives."], "rates_per_second": {"about": "At 25, 100, 250 and 400 °C, for crossing one copy of that saddle from the site that its barrier counts from, by transition-state theory with no tunnelling or recrossing. Every method takes r²SCAN+rVV10's prefactors, which treat the adatom alone, on a held slab, as a quantum harmonic oscillator. The prefactors haven't been checked against measurements, and an error of 0.1 eV in a barrier changes a rate 49-fold at 25 °C and 5.6-fold at 400 °C.", "hopping, in the easiest direction": {"prefactor": "2.7e12, 2.7e12, 2.7e12, 2.7e12 (from vibrations of 2.5, 3.9 and 6.4 THz at the site, and 3.6 and 6.5 THz across the saddle)", "r²SCAN+rVV10": "1.3e-5, 4.0e-2, 3.7e2, 5.8e4", "rev-vdW-DF2": "3.3e-4, 5.3e-1, 2.3e3, 2.4e5", "RPBE": "1.5e-3, 1.7e0, 5.4e3, 4.6e5", "fastest_over_slowest": "1.1e2, 43, 15, 8.1"}, "hopping, in any other direction": {"prefactor": "2.7e12, 2.7e12, 2.7e12, 2.7e12 (assumed to be that for hopping in the easiest direction, so these rates may be tenfold off or more)", "r²SCAN+rVV10": "1.5e-17, 1.2e-11, 5.8e-5, 3.0e-1", "rev-vdW-DF2": "3.7e-15, 9.3e-10, 1.3e-3, 3.4e0", "RPBE": "5.7e-21, 2.1e-14, 6.4e-7, 9.0e-3", "fastest_over_slowest": "6.5e5, 4.4e4, 2.1e3, 3.8e2"}}, "routes_in_r²SCAN+rVV10": {"barrier for hopping, in the easiest direction": "On the corrected potential the route has 1 move, of 2.7 Å, and advances by (-0.9, 2.6) Å.", "barrier for hopping, in any other direction": "On the corrected potential the route has 4 moves, of 0.2, 3.7, 0.3 and 1.7 Å, and advances by (-4.6, -2.6) Å. A move of under 0.3 Å is the surface's own rearrangement, such as a dimer's flip. At its highest saddle it is mostly the surface's atoms that move."}, "sites_and_saddles_in_r²SCAN+rVV10": {"lowest site": {"nearest_neighbours_A": "1 W at 2.39, 1 W at 2.56, 1 W at 2.68", "height_over_the_clean_slab's_outermost_atom_A": 0.68, "most_displaced_atom_of_the_slab": "O, by 0.15 Å", "adatom's_Bader_charge_e": -0.4, "adatom's_Hirshfeld_moment_muB": 0.0, "change_in_the_work_function_eV": -0.37, "atoms_around_the_adatom_A": "Rh 0.00 0.00 0.00; W 0.67 1.36 -1.84; W -1.14 -1.43 -1.79; W 1.52 -1.28 -1.80; O -2.63 -0.52 -0.65; W -1.97 1.16 -1.78; O 3.01 -0.41 -0.66; O 2.16 2.21 -0.65; O -1.63 -3.09 -0.67; W -0.21 -0.05 -4.04; O -3.40 2.12 -0.67; W 3.48 1.22 -1.83"}, "saddle of the hop in the easiest direction": {"energy_over_the_lowest_site_eV": 1.024, "nearest_neighbours_A": "1 W at 2.31, 1 W at 2.51", "height_over_the_clean_slab's_outermost_atom_A": 0.81, "most_displaced_atom_of_the_slab": "O, by 0.17 Å", "adatom's_Bader_charge_e": -0.29, "adatom's_Hirshfeld_moment_muB": 0.0, "change_in_the_work_function_eV": -0.34, "adatom's_rough_share_of_the_motion_along_the_path": 0.93, "atoms_around_the_adatom_A": "Rh 0.00 0.00 0.00; W 1.18 0.13 -1.98; W -1.58 -0.02 -1.94; O -2.13 -1.73 -0.78; O 2.68 1.01 -0.79; O -2.98 0.94 -0.80; W -0.63 -2.58 -1.91; W 0.20 2.67 -1.95; W 2.02 -2.45 -1.96; O 3.47 -1.64 -0.79; O 1.65 3.53 -0.80; W -2.43 2.58 -1.93"}, "saddle of the hop in another direction": {"energy_over_the_lowest_site_eV": 1.73, "nearest_neighbours_A": "1 O at 2.01, 1 W at 2.35, 1 W at 2.61, 1 W at 2.73", "height_over_the_clean_slab's_outermost_atom_A": 0.69, "most_displaced_atom_of_the_slab": "O, by 1.59 Å, with its neighbours 1 W at 1.89, 1 W at 2.00 Å", "adatom's_Bader_charge_e": -0.16, "adatom's_Hirshfeld_moment_muB": 0.0, "change_in_the_work_function_eV": -0.22, "adatom's_rough_share_of_the_motion_along_the_path": 0.0, "atoms_around_the_adatom_A": "Rh 0.00 0.00 0.00; O 1.99 0.15 -0.26; W -0.47 -1.28 -1.92; W -1.33 1.33 -1.82; W 1.55 1.38 -1.77; O -1.43 2.66 -0.48; W 2.46 -1.20 -1.77; O 1.90 -2.86 -0.68; W -3.04 -1.32 -1.83; W 0.58 0.05 -4.03"}, "other site 1": {"energy_over_the_lowest_site_eV": 0.39, "nearest_neighbours_A": "1 W at 2.42, 1 W at 2.47, 1 W at 2.77, 1 W at 2.87", "height_over_the_clean_slab's_outermost_atom_A": 0.7, "most_displaced_atom_of_the_slab": "O, by 1.06 Å, with its neighbours 1 W at 1.93, 1 W at 2.12, 1 W at 2.22 Å", "adatom's_Bader_charge_e": -0.5, "adatom's_Hirshfeld_moment_muB": 0.0, "change_in_the_work_function_eV": -0.41, "atoms_around_the_adatom_A": "Rh 0.00 0.00 0.00; W -0.95 -1.35 -1.78; W 0.80 1.42 -1.86; W 1.67 -1.23 -1.83; W -1.85 1.28 -1.79; O 3.15 -0.42 -0.69; O 2.31 2.21 -0.67; O -3.32 0.04 -0.68; O -1.48 -3.00 -0.67; O -3.11 2.40 -0.65; W -0.06 0.00 -4.05"}, "rearranged structure": {"energy_over_the_lowest_site_eV": -0.318, "nearest_neighbours_A": "1 W at 2.44, 1 W at 2.45, 1 W at 2.82, 1 W at 2.86", "height_over_the_clean_slab's_outermost_atom_A": 0.64, "most_displaced_atom_of_the_slab": "O, by 2.82 Å, with its neighbours 1 W at 2.00, 1 W at 2.06, 1 W at 2.11 Å", "adatom's_Bader_charge_e": -0.57, "adatom's_Hirshfeld_moment_muB": 0.0, "change_in_the_work_function_eV": -0.28, "atoms_around_the_adatom_A": "Rh 0.00 0.00 0.00; W -0.96 -1.29 -1.84; W 0.89 1.36 -1.83; W 1.84 -1.27 -1.71; W -1.78 1.25 -1.87; O 3.28 -0.32 -0.59; O 1.38 -2.99 -0.62; O -3.02 2.17 -0.59; W 0.04 -0.03 -4.01"}}, "in_the_other_searches": {"RPBE": {"lowest site": {"nearest_neighbours_A": "1 W at 2.42, 1 W at 2.59, 1 W at 2.71", "size_of_the_adatom's_moment_muB": 0.0}, "saddle of the easiest hop": {"nearest_neighbours_A": "1 W at 2.35, 1 W at 2.56", "size_of_the_adatom's_moment_muB": 0.0}}}, "clean_surface": {"work_function_eV": {"r²SCAN+rVV10": 5.13, "rev-vdW-DF2": 5.33, "RPBE": 5.0}, "top_layer's_d_band_centre_from_the_Fermi_level_eV": {"r²SCAN+rVV10": {"W": -0.15}}}, "free_atom": {"moment_muB": {"r²SCAN+rVV10": 3.0, "rev-vdW-DF2": 3.0, "RPBE": 3.0}}, "notes_on_the_results": {"doubts": ["The search met a structure in which the atom has gone beneath the surface, or displaced or reacted with its atoms, and which is 0.32 eV lower in r²SCAN+rVV10 and 0.33 eV lower in RPBE. So any barriers are those of a metastable adatom, and the barrier to that structure, which wasn't calculated, may be lower."]}, "run_times": ["r²SCAN+rVV10 relaxation of a clean slab (72 atoms): 1,171 s on 16 vCPUs (AMD EPYC).", "search for sites and paths on the learned potential PET-MAD-S v1.6.0 (73 atoms): 1,314 s on 8 vCPUs (AMD EPYC).", "r²SCAN+rVV10 single points that steer the search in the DFT code, 16 runs (73 atoms): 205 to 1,985 s each on 16 vCPUs (AMD EPYC, AMD EPYC 9755, Intel Xeon).", "search for sites and paths on the learned potential PET-OMAD-S v1.0.0, corrected to the DFT points so far, 8 runs (73 atoms): 292 to 828 s each on 16 vCPUs (AMD EPYC, Intel Xeon).", "r²SCAN+rVV10 points that settle a minimum, and its search for lower states, in the DFT code, 3 runs (73 atoms): 902 to 1,734 s each on 16 vCPUs (AMD EPYC, Intel Xeon, Intel Xeon 6975P-C).", "r²SCAN+rVV10 points that settle a saddle, and its search for lower states, in the DFT code, 3 runs (73 atoms): 991 to 2,630 s each on 16 vCPUs (AMD EPYC, Intel Xeon).", "r²SCAN+rVV10 single point of a clean slab, with the search for lower states, in the DFT code (72 atoms): 992 s on 16 vCPUs (AMD EPYC).", "r²SCAN+rVV10 states of a free atom in the DFT code (1 atoms): 56 s on 8 vCPUs (AMD EPYC).", "r²SCAN+rVV10 single points for the adatom's vibrations in the DFT code, 2 runs (73 atoms): 321 to 595 s each on 16 vCPUs (AMD EPYC 9R45, Intel Xeon).", "rev-vdW-DF2 relaxation of a clean slab, 2 runs (72 atoms): 103 to 569 s each on 16 vCPUs (AMD EPYC, Intel Xeon).", "rev-vdW-DF2 single point of a clean slab, with the search for lower states, in the DFT code (72 atoms): 304 s on 16 vCPUs (AMD EPYC).", "rev-vdW-DF2 states of a free atom in the DFT code (1 atoms): 38 s on 8 vCPUs (AMD EPYC).", "rev-vdW-DF2 points that settle a minimum, and its search for lower states, in the DFT code (73 atoms): 360 s on 16 vCPUs (AMD EPYC).", "rev-vdW-DF2 points that settle a saddle, and its search for lower states, in the DFT code, 3 runs (73 atoms): 428 to 1,443 s each on 16 vCPUs (AMD EPYC, Intel Xeon).", "RPBE relaxation of a clean slab, 2 runs (72 atoms): 90 to 520 s each on 16 vCPUs (AMD EPYC, Intel Xeon).", "RPBE single point of a clean slab, with the search for lower states, in the DFT code (72 atoms): 565 s on 16 vCPUs (AMD EPYC).", "RPBE states of a free atom in the DFT code (1 atoms): 24 s on 8 vCPUs (AMD EPYC).", "RPBE points that settle a minimum, and its search for lower states, in the DFT code, 4 runs (73 atoms): 374 to 720 s each on 16 vCPUs (AMD EPYC, Intel Xeon, Intel Xeon 6975P-C).", "RPBE points that settle a saddle, and its search for lower states, in the DFT code, 9 runs (73 atoms): 435 to 1,349 s each on 16 vCPUs (AMD EPYC, Intel Xeon, Intel Xeon 6975P-C).", "RPBE single points that steer the search in the DFT code, 7 runs (73 atoms): 66 to 428 s each on 16 vCPUs (AMD EPYC, AMD EPYC 9755, Intel Xeon).", "search for sites and paths on the learned potential PET-OMAD-S v1.0.0, corrected to the DFT points so far, 3 runs (73 atoms): 238 to 1,400 s each on 8 vCPUs (AMD EPYC)."]}